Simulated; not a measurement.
{"material": "amorphous Ti₅₉Si₂₉Hf₁₂ oxide", "family": "amorphous high-κ oxides", "design": {"base": "Ti", "second": "Hf", "second_percent": 12, "third": "Si", "third_percent": 29, "fourth": null, "fourth_percent": 0, "nitrogen": 0}, "nominal_atomic_percent": {"Hf": 4.0, "O": 66.67, "Si": 9.67, "Ti": 19.67}, "method": "One cell of this glass, which learned potentials quenched from the melt and DFT then relaxed. One cell's values scatter about the glass's. Springs kept the hot anions from pairing. So fast a quench leaves more disorder than a real glass has, and the composition may really crystallise or unmix. VASP then calculated the cells in r²SCAN+rVV10 at one k-point, without spin. A cell counts as relaxed if no force is over 0.15 eV/Å. A learned potential proposes how the ions follow a strain or a field, and directions in which it slides are pinned. That can leave one cell's modulus a fifth too high. The moduli are Voigt's averages, an upper bound. Neighbours are counted within 1.32 times the cation's usual distance to its three nearest anions, and their means are over the cations. The mean bond length averages each kind of bond's median. The formation energy is from the elements' crystals and molecules, whose runs had their own cutoff and k-meshes, with no correction. The electrons' responses are plain r²SCAN's. The spectrum is of independent electrons on a finer mesh, with the empty bands raised by HSE06's shift. Tauc's line is fitted where α is 30,000 to 200,000 per cm, and no gap is given where it ends well below the cells' lowest transitions. The index is at 633 nm, from ε∞ in a finite field, with that spectrum's dispersion.", "check_against_measurements": {"summary": "Against measurements on dense films and bulk glasses of oxides and oxynitrides, this method's mean error, and its root-mean-square error in a change, were: density 1% low and 5% (45 cases); Young's modulus 18% low and 21% (29 cases); index 1% high and 3% (34 cases); dielectric constant κ 3% low and 37% (76 cases); Tauc gap 13% low and 23% (31 cases, and 1 with no value). Over amorphous materials of all sorts, they were 1% high and 2% for 50 bond lengths, and 1% high and 13% for 53 coordination numbers. No formation energy or thermal conductivity was compared.", "properties": {"density": {"bar": "met", "least_change_taken_as_resolved": "12%"}, "Young's modulus": {"bar": "missed, with an error in a change of 21% (23% among films), against a bar of 11% and 64% for predicting no change", "least_change_taken_as_resolved": "26%"}, "refractive index": {"bar": "missed, with an error in a change of 4.1% among films, against a bar of 3.5% and 19% for predicting no change", "least_change_taken_as_resolved": "7%"}, "dielectric constant κ": {"bar": "missed, with an error in a change of 37% (45% among films), against a bar of 15% and 90% for predicting no change", "least_change_taken_as_resolved": "57%"}, "Tauc gap": {"bar": "missed, with an error in a change of 23%, against a bar of 9% and 39% for predicting no change", "least_change_taken_as_resolved": "26%"}, "mean bond length": {"bar": "missed, with an error in a change of 2.7% among films, against a bar of 2% and 22% for predicting no change", "least_change_taken_as_resolved": "4%"}, "mean coordination number": {"bar": "missed, with an error in a change of 13% (15% among films), against a bar of 10% and 69% for predicting no change", "least_change_taken_as_resolved": "17%"}}}, "atoms_in_the_cell": {"Hf": 4, "O": 66, "Si": 10, "Ti": 19}, "density_g_per_cm3": 3.996, "youngs_modulus_gpa": 108.952, "mean_coordination": 5.0, "mean_bond_length_angstrom": 1.881, "formation_energy_ev_per_atom": -3.227, "bulk_modulus_gpa": 93.625, "shear_modulus_gpa": 41.711, "failures": [], "structure_from_the_learned_potential": {"cubic_cell_side_angstrom": 10.703, "positions_angstrom": {"Hf": [[4.691, 10.183, 2.575], [7.174, 0.171, 9.31], [3.9, 0.123, 10.06], [5.118, 8.567, 7.947]], "O": [[8.044, 10.065, 0.353], [0.114, 0.899, 4.356], [0.867, 3.337, 6.034], [4.221, 5.014, 10.454], [0.503, 8.78, 4.706], [9.351, 2.143, 6.822], [1.569, 2.303, 2.644], [0.77, 10.152, 2.111], [6.895, 1.324, 7.313], [2.506, 1.607, 10.318], [8.675, 10.55, 5.85], [9.074, 0.708, 2.296], [5.605, 3.288, 5.887], [4.784, 3.808, 3.442], [1.998, 9.773, 9.625], [3.54, 2.402, 7.475], [6.11, 4.114, 8.376], [3.445, 5.787, 2.291], [9.504, 6.09, 5.026], [9.565, 8.022, 7.102], [1.657, 7.725, 2.382], [7.139, 5.982, 6.651], [6.821, 9.933, 2.864], [7.399, 4.474, 4.182], [3.55, 7.434, 8.552], [7.132, 2.495, 2.212], [5.523, 0.503, 0.968], [3.662, 5.28, 6.696], [2.3, 7.014, 0.019], [10.458, 6.207, 10.263], [7.574, 8.212, 4.903], [5.425, 7.348, 0.759], [1.009, 5.938, 6.183], [9.12, 0.238, 8.602], [3.423, 9.672, 1.015], [1.719, 5.442, 8.719], [8.908, 4.233, 0.328], [7.052, 9.299, 7.785], [5.407, 1.436, 9.253], [0.891, 0.985, 7.813], [9.124, 8.662, 2.729], [7.952, 1.796, 10.562], [8.285, 5.558, 8.869], [4.742, 8.425, 3.443], [6.261, 4.998, 1.528], [5.531, 9.573, 9.667], [1.514, 4.444, 0.412], [3.075, 2.923, 4.946], [2.94, 6.963, 4.573], [3.638, 2.87, 1.509], [1.524, 8.233, 7.136], [5.142, 1.312, 3.567], [3.753, 10.186, 7.957], [8.041, 6.71, 0.489], [10.495, 2.27, 0.936], [4.741, 8.265, 6.046], [10.07, 2.681, 9.203], [2.978, 0.252, 3.378], [7.094, 7.115, 2.845], [7.658, 1.846, 4.776], [1.219, 5.306, 3.593], [2.146, 0.202, 5.856], [10.646, 8.784, 0.216], [5.368, 6.08, 4.698], [5.872, 6.744, 8.83], [9.921, 3.467, 3.753]], "Si": [[6.816, 5.569, 8.188], [8.108, 1.337, 6.202], [7.634, 8.607, 3.306], [9.29, 2.731, 10.619], [6.696, 6.534, 1.362], [8.944, 5.685, 10.328], [4.495, 7.463, 4.688], [10.059, 1.462, 8.129], [2.255, 6.47, 3.161], [1.309, 5.785, 10.246]], "Ti": [[0.094, 7.503, 5.892], [7.309, 0.797, 1.55], [6.493, 2.816, 3.823], [5.376, 2.556, 7.781], [9.663, 9.747, 1.389], [4.406, 4.403, 5.281], [3.467, 2.174, 3.322], [4.496, 4.523, 1.592], [4.229, 6.72, 10.206], [8.224, 8.989, 6.482], [7.521, 6.026, 4.87], [1.617, 8.868, 0.906], [2.082, 2.027, 6.426], [1.766, 2.689, 0.778], [1.935, 9.927, 7.824], [1.306, 10.333, 4.144], [2.404, 6.38, 7.38], [0.133, 4.622, 4.889], [10.397, 1.973, 2.932]]}}, "structure_relaxed_by_dft": {"cubic_cell_side_angstrom": 10.715, "positions_angstrom": {"Hf": [[4.7, 10.187, 2.567], [7.177, 0.166, 9.32], [3.914, 0.126, 10.064], [5.12, 8.575, 7.96]], "O": [[8.057, 10.08, 0.354], [0.114, 0.894, 4.361], [0.873, 3.348, 6.044], [4.226, 5.028, 10.466], [0.511, 8.796, 4.709], [9.363, 2.149, 6.816], [1.572, 2.295, 2.644], [0.776, 10.177, 2.101], [6.905, 1.336, 7.323], [2.512, 1.607, 10.334], [8.674, 10.558, 5.857], [9.08, 0.704, 2.304], [5.602, 3.273, 5.891], [4.787, 3.811, 3.45], [1.996, 9.784, 9.639], [3.552, 2.397, 7.479], [6.118, 4.121, 8.373], [3.446, 5.792, 2.292], [9.513, 6.102, 5.03], [9.59, 8.046, 7.109], [1.667, 7.748, 2.401], [7.156, 5.988, 6.656], [6.828, 9.936, 2.852], [7.404, 4.474, 4.188], [3.542, 7.449, 8.575], [7.144, 2.505, 2.206], [5.539, 0.507, 0.963], [3.668, 5.287, 6.696], [2.291, 7.019, 0.032], [10.469, 6.213, 10.278], [7.585, 8.228, 4.904], [5.435, 7.362, 0.764], [1.008, 5.952, 6.2], [9.123, 0.249, 8.609], [3.434, 9.677, 1.009], [1.73, 5.447, 8.734], [8.921, 4.236, 0.337], [7.042, 9.328, 7.785], [5.417, 1.43, 9.262], [0.884, 0.984, 7.816], [9.139, 8.668, 2.725], [7.963, 1.794, 10.576], [8.291, 5.56, 8.886], [4.743, 8.435, 3.451], [6.261, 5.002, 1.544], [5.534, 9.577, 9.685], [1.516, 4.449, 0.425], [3.081, 2.908, 4.95], [2.951, 6.958, 4.584], [3.647, 2.866, 1.514], [1.544, 8.246, 7.136], [5.15, 1.311, 3.554], [3.756, 10.206, 7.966], [8.047, 6.713, 0.495], [10.508, 2.262, 0.934], [4.752, 8.264, 6.06], [10.076, 2.693, 9.206], [2.99, 0.248, 3.372], [7.102, 7.117, 2.853], [7.657, 1.851, 4.774], [1.21, 5.319, 3.602], [2.15, 0.214, 5.856], [10.661, 8.794, 0.221], [5.386, 6.084, 4.701], [5.87, 6.752, 8.825], [9.944, 3.46, 3.767]], "Si": [[6.826, 5.579, 8.195], [8.114, 1.341, 6.201], [7.645, 8.613, 3.305], [9.304, 2.736, 10.629], [6.702, 6.539, 1.368], [8.954, 5.689, 10.346], [4.507, 7.465, 4.695], [10.065, 1.472, 8.132], [2.257, 6.477, 3.17], [1.307, 5.79, 10.263]], "Ti": [[0.097, 7.516, 5.895], [7.316, 0.811, 1.552], [6.493, 2.823, 3.816], [5.389, 2.556, 7.788], [9.672, 9.755, 1.379], [4.407, 4.4, 5.29], [3.471, 2.175, 3.319], [4.494, 4.525, 1.589], [4.218, 6.74, 10.234], [8.225, 8.996, 6.497], [7.528, 6.032, 4.871], [1.626, 8.891, 0.921], [2.082, 2.036, 6.442], [1.768, 2.689, 0.782], [1.935, 9.936, 7.842], [1.326, 10.35, 4.158], [2.411, 6.393, 7.395], [0.122, 4.63, 4.899], [10.403, 1.963, 2.937]]}}, "run_times": ["melt and quench on the learned potential PET-MAD-S 1.6 (with VASP's single points, to correct its pressure), 6 runs (99 to 102 atoms): 7,094 to 8,251 s each on 4 vCPUs (AMD EPYC).", "r²SCAN+rVV10 relaxation in VASP, 6 runs (99 to 102 atoms): 522 to 8,890 s each on 16 vCPUs (AMD EPYC, Intel Xeon).", "r²SCAN response to a field in VASP, 4 runs (99 to 102 atoms): 1,360 to 2,743 s each on 16 vCPUs (AMD EPYC, Intel Xeon).", "r²SCAN response to a field in VASP (again, by damped steps, as the Born charges had missed their sum rule) (102 atoms): 3,021 s on 16 vCPUs (AMD EPYC).", "r²SCAN+rVV10 force constants in VASP, 4 runs (99 to 102 atoms): 873 to 1,885 s each on 16 vCPUs (AMD EPYC, Intel Xeon).", "r²SCAN+rVV10 elastic constants in VASP, 6 runs (99 to 102 atoms): 1,281 to 2,175 s each on 16 vCPUs (AMD EPYC, Intel Xeon).", "HSE06 levels in VASP, 4 runs (99 to 102 atoms): 233 to 257 s each on 16 vCPUs (AMD EPYC, Intel Xeon).", "r²SCAN optical spectrum in VASP, 4 runs (99 to 102 atoms): 793 to 931 s each on 16 vCPUs (AMD EPYC)."]}